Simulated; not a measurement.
{"formula": "C4H8CaO10P2", "space_group": "P2/c", "property": "band gap under pressure", "method": {"name": "r²SCAN+rVV10, from cells of slightly less and more volume with the shape and atoms relaxed, at 0 K", "program": "dft", "known_error": "In our tests of r²SCAN on nine mostly stiff crystals without moments, the gap's dE/d ln V was on average 1.0 eV from the measured one and its dE/dP 7 meV per GPa, though a soft crystal's error per GPa can be many times that."}, "notes": ["Its molecules, chains or layers are only weakly bound to one another, so the modulus, and any slope per GPa, is rough.", "The remaining notes are on the crystal's structure and ground state.", "The gap in r²SCAN+rVV10 is typically 20 to 30% too narrow, by our tests."], "caution": "Some of these results are doubtful; see the notes after them.", "values": {"gap_slope_with_pressure_meV_per_GPa": -37.5, "gap_slope_with_log_volume_eV": 1.01, "least_direct_gap_slope_with_log_volume_eV": 0.78, "hydrostatic_bulk_modulus_GPa": 27.0}, "structure": {"cell": {"a": 12.824, "b": 5.45, "c": 7.294, "beta": 105.81}, "sites": [["Ca", "2e", 0, 0.1223, 0.25], ["H", "4g", 0.1575, 0.2887, 0.0309], ["H", "4g", 0.2815, 0.3212, 0.5281], ["H", "4g", 0.2926, 0.0549, 0.6711], ["H", "4g", 0.4979, 0.2876, 0.0309], ["C", "4g", 0.285, 0.2542, 0.6706], ["C", "4g", 0.3793, 0.3657, 0.8145], ["P", "4g", 0.1575, 0.3256, 0.7195], ["O", "4g", 0.068, 0.1883, 0.5797], ["O", "4g", 0.1401, 0.3996, 0.2251], ["O", "4g", 0.1702, 0.1991, 0.9187], ["O", "4g", 0.3984, 0.4128, 0.3186], ["O", "4g", 0.4365, 0.2056, 0.9339]], "relaxed_in": "r²SCAN+rVV10", "starting_structure": "a measured one from the Crystallography Open Database"}, "ground_state": {"method": "r²SCAN+rVV10", "program": "dft", "energy_above_hull_meV_per_atom": 122, "band_gap_eV": 5.63, "magnetic_order": "none"}, "notes_on_the_results": {"notes": ["With 2% less and more volume (steps of 0.02 in ln V), and the shape and atoms relaxed, the pressure changes by +0.57 and −0.51 GPa, which is a bulk modulus of 27.0 GPa. Each 1% of volume changes a by 0.35%, b by 0.64% and c by 0.11%, and the angles too.", "The r²SCAN+rVV10 gap changes by −21 meV when squeezed and by +19 meV when stretched, so dE/d ln V is 1.01 eV and dE/dP is −37.5 meV per GPa.", "The least direct gap changes by −19 meV when squeezed and by +12 meV when stretched, so its dE/d ln V is 0.78 eV and its dE/dP is −28.8 meV per GPa. The two sides differ, so that slope is rough.", "Its elastic constants didn't settle whether the structure is mechanically stable, and these results are for it with its symmetry kept.", "A slope of under 1 eV in the volume is within the method's error, so even its sign is unsure."]}, "run_times": {"this_property": ["r²SCAN+rVV10 relaxation in a fixed cell, 9 runs (50 atoms, 80 k-points): from 15 s (1 step) to 1.7 min (10 steps) on 16 vCPUs (Intel Xeon), summing to 8.6 min.", "r²SCAN+rVV10 single point with band energies, 3 runs (50 atoms, 24 k-points, bands at 32 k-points): 17 to 25 s each on 16 vCPUs (Intel Xeon), summing to 61 s.", "Together these used 2.6 vCPU-hours."]}}